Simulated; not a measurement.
{"formula": "Ba2Sr3CaTe6", "space_group": "C2/m", "property": "electronic permittivity and Born charges", "method": {"name": "HSE06 perturbation theory, with the ions held, on the structure from r²SCAN+rVV10", "program": "dft", "known_error": "In our tests of HSE06 on 19 crystals without moments, the electronic permittivity was typically 2% from the measured one, and at worst 35% too low."}, "notes": ["The indices and the reflectance, at normal incidence, hold well below the gap and above the vibrations, and the polarisability is by Clausius and Mossotti's relation. A single permittivity is a mean over directions, and the single index and the reflectance follow from the mean electronic permittivity. The principal indices are listed lowest first, and the birefringence is their spread.", "Tensors have x along a and y in the plane of a and b, and a Born tensor is that of the atom at its site's listed position, with a row for each direction of the field. An element's sites are numbered in the structure's order.", "The structure's stability wasn't tested in HSE06.", "The values leave out spin–orbit coupling.", "The remaining notes are on the crystal's structure and ground state.", "The gap in r²SCAN+rVV10 is typically 20 to 30% too narrow, by our tests.", "With spin–orbit coupling a gap in r²SCAN+rVV10 is usually too narrow, so it needn't be nearer the real one than the gap without."], "caution": "Some of these results are doubtful; see the notes after them.", "structure": {"cell": {"a": 20.764, "b": 4.764, "c": 9.545, "beta": 103.29}, "sites": [["Ba", "4i", 0.3351, 0, 0.1694], ["Sr", "2a", 0, 0, 0], ["Sr", "4i", 0.3324, 0, 0.6644], ["Ca", "2c", 0, 0, 0.5], ["Te", "4i", 0.163, 0, 0.5723], ["Te", "4i", 0.1637, 0, 0.0914], ["Te", "4i", 0.4962, 0, 0.7387]], "relaxed_in": "r²SCAN+rVV10", "starting_structure": "a calculated one from the Alexandria database"}, "values": {"electronic_permittivity": 5.41, "refractive_index": 2.33, "principal_refractive_indices": [2.325, 2.326, 2.328], "birefringence": 0.003, "reflectance_below_the_gap": 0.159, "electronic_polarisability_Å3_per_formula_unit": 65.3, "electronic_permittivity_tensor": [[5.41, 0, 0], [0, 5.4, 0], [0, 0, 5.42]], "born_charges_e": [{"site": "Ba", "mean": 2.51, "tensor": [[2.51, 0, 0.02], [0, 2.47, 0], [0.03, 0, 2.56]]}, {"site": "Sr1", "mean": 2.41, "tensor": [[2.38, 0, 0.01], [0, 2.35, 0], [0.03, 0, 2.5]]}, {"site": "Sr2", "mean": 2.36, "tensor": [[2.39, 0, -0.01], [0, 2.39, 0], [-0.02, 0, 2.31]]}, {"site": "Ca", "mean": 2.4, "tensor": [[2.41, 0, -0.03], [0, 2.48, 0], [-0.04, 0, 2.32]]}, {"site": "Te1", "mean": -2.42, "tensor": [[-2.44, 0, 0.01], [0, -2.42, 0], [0.02, 0, -2.4]]}, {"site": "Te2", "mean": -2.44, "tensor": [[-2.44, 0, -0.02], [0, -2.42, 0], [-0.03, 0, -2.45]]}, {"site": "Te3", "mean": -2.42, "tensor": [[-2.41, 0, 0.01], [0, -2.43, 0], [0.01, 0, -2.43]]}]}, "ground_state": {"method": "r²SCAN+rVV10", "program": "dft", "energy_above_hull_meV_per_atom": 24, "magnetic_order": "none"}, "notes_on_the_results": {"notes": ["Those differ slightly, which adds to the error of any difference between the runs, and can by itself fail a check.", "The field's first k-mesh was too coarse, so HSE06's response is from a finer one."]}, "run_times": {"this_property": ["HSE06 single point (12 atoms, 10 k-points): 15 s on 16 vCPUs (AMD EPYC).", "HSE06 DFPT permittivity and Born charges with their ground state (12 atoms, 10 k-points): 9.4 min on 32 vCPUs (AMD EPYC).", "r²SCAN DFPT permittivity and Born charges with their ground state (12 atoms, 10 k-points): 64 s on 16 vCPUs (AMD EPYC).", "r²SCAN DFPT permittivity and Born charges with their ground state (12 atoms, 36 k-points, further k-points of its own for the field's response): 83 s on 16 vCPUs (AMD EPYC).", "HSE06 DFPT permittivity and Born charges with their ground state (12 atoms, 36 k-points, further k-points of its own for the field's response): 2.7 min on 32 vCPUs (AMD EPYC).", "Together these used 7.2 vCPU-hours."]}}